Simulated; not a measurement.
{"formula": "AuGeTeO6", "space_group": "C2/c", "property": "magnetic ordering temperature, exchange couplings and magnons", "method": {"name": "r²SCAN linear response, with a classical Monte Carlo", "program": "The DFT code and UppASD 6.0.2", "known_error": "On insulators it came within a fifth of the measured ordering temperature for 10 of 16 in our first test, but within a quarter for only 3 of 11 in a second, where it gave 0.5 to 5 times the measured one."}, "notes": ["The spins are turned slightly, with all the electrons free to relax, and the energy is mapped on E = −Σ J e·e over pairs of unit vectors, so a positive J favours parallel spins.", "The magnons are from linear spin-wave theory without anisotropy.", "The response is on a k-mesh of 64 points, with 372 empty bands and a smearing of 0.05 eV.", "The Curie–Weiss temperature is much rougher than an ordering temperature, and can have the wrong sign where couplings compete.", "A coupling's neighbours are the number of such pairs that an atom of its first site has, on average.", "With the same couplings, quantum spins S would have mean-field and Curie–Weiss temperatures (S + 1)/S times as large as these classical ones.", "The values leave out spin–orbit coupling.", "The remaining notes are on the crystal's structure and ground state.", "r²SCAN can choose the wrong magnetic order, or give one to a crystal that really has none."], "caution": "The crystal's structure or ground state is in some doubt; see the notes after the results.", "values": {"neel_temperature_K": 58, "mean_field_temperature_K": 141, "curie_weiss_temperature_K": -134, "model_keeps_the_order": true, "magnon_bandwidth_meV": 86, "fastest_magnon_speed_km_per_s": 84, "slowest_magnon_speed_km_per_s": 16, "mean_spins_with_what_they_induce_μB": {"Au": 0.86}, "chief_couplings": [{"pair": "Au–Au", "distance_Å": 4.92, "neighbours": 2, "spins": "opposed", "J_meV": -0.03}, {"pair": "Au–Au", "distance_Å": 5.02, "neighbours": 2, "spins": "parallel", "J_meV": 0.19}, {"pair": "Au–Au", "distance_Å": 5.14, "neighbours": 2, "spins": "opposed", "J_meV": -0.35}, {"pair": "Au–Au", "distance_Å": 5.14, "neighbours": 2, "spins": "opposed", "J_meV": -0.16}, {"pair": "Au–Au", "distance_Å": 6.86, "neighbours": 2, "spins": "opposed", "J_meV": -16.6}, {"pair": "Au–Au", "distance_Å": 7.2, "neighbours": 4, "spins": "parallel", "J_meV": 0.1}, {"pair": "Au–Au", "distance_Å": 7.2, "neighbours": 2, "spins": "opposed", "J_meV": 0.05}, {"pair": "Au–Au", "distance_Å": 8.76, "neighbours": 2, "spins": "opposed", "J_meV": -0.7}, {"pair": "Au–Au", "distance_Å": 8.76, "neighbours": 2, "spins": "opposed", "J_meV": -0.1}]}, "structure": {"cell": {"a": 5.017, "b": 8.961, "c": 9.847, "beta": 92.8}, "sites": [["Au", "4a", 0, 0, 0], ["Ge", "4e", 0, 0.2886, 0.25], ["Te", "4e", 0, 0.6208, 0.25], ["O", "8f", 0.1426, 0.4538, 0.3558], ["O", "8f", 0.1904, 0.1426, 0.3625], ["O", "8f", 0.2044, 0.2357, 0.8528]], "relaxed_in": "r²SCAN", "starting_structure": "a calculated one from the Alexandria database"}, "ground_state": {"method": "r²SCAN", "program": "dft", "energy_above_hull_meV_per_atom": 72, "magnetic_order": "antiferromagnetic"}, "notes_on_the_results": {"notes": ["In this calculation it is an insulator.", "All of one atom's couplings add up to: Au +36.3 meV. In such a sum each counts as positive where it favours this order. The model fades them out between 7 and 14 Å, and each sum is of the faded ones, though the chief couplings are given whole. In the model, parallel spins lie 36 meV per spin above this order, with the structure held.", "In the model this order is stable against every small turn, so no spiral, canting or other order lies lower.", "The remaining notes are on the crystal's structure and ground state.", "The crystal's relaxation began in space group P-31c with 18 atoms in the primitive cell, and didn't keep that symmetry.", "Against the structure on which the magnetic orders were first compared, the lowest one's relaxation strains the crystal by up to 3.0% and shifts atoms by up to 0.46 Å.", "Without a U, the gap in r²SCAN of a compound with moments on an open d shell can be several times too narrow."]}, "run_times": {"this_property": ["r²SCAN single point (36 atoms, 45 k-points, spin-polarised, light settings): 15 s on 16 vCPUs (AMD EPYC).", "r²SCAN single point with exchange couplings (36 atoms, 64 k-points, spin-polarised): 16 min on 16 vCPUs (AMD EPYC).", "UppASD, classical Heisenberg Monte Carlo temperature scan with the model's ground state and spin waves (4 spins and 200 couplings per cell, supercells of some thousands of spins): 27 s on 16 vCPUs (AMD EPYC).", "Together these used 4.5 vCPU-hours."]}}